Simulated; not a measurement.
{"formula": "C6H6MnO6S", "space_group": "Pnma", "property": "relaxed structure and formation energy", "method": {"name": "r²SCAN+rVV10", "program": "dft", "known_error": "On molecular and organic crystals with hydrogen in our tests, none with a Hubbard U, it put 14 formation energies 0.1 eV per atom below their measured enthalpies, and made volumes 5% too small, on average. Its competing phases and elements may have used any of our builds. Put on one zero, their energies agreed within 0.13 meV per atom in nine of ten, but about one magnetic run in fifty ended in another state."}, "notes": ["The hull is built from a list of measured and predicted phases of these elements, in the same method. Most of those were relaxed by a learned potential and then loosely by DFT, which in a few left the potential's cell as it was.", "In our tests the cohesive energies of 22 transition metals missed by 0.4 eV per atom on average, and a compound carries its elements' errors in proportion.", "The formation energy leaves out zero-point energy, which matters with so much hydrogen.", "An organic compound can lie far above the hull and still keep, since its bonds change only over high barriers.", "The groups are judged by their atoms' distances, and leave out bonds to metals.", "A label such as H1 counts that element's sites, in the structure's order.", "Our list of phases has no other structure of this formula, so none was compared.", "Without a U, the gap in r²SCAN+rVV10 of a compound with moments on an open d shell can be several times too narrow.", "r²SCAN+rVV10 can choose the wrong magnetic order, or give one to a crystal that really has none."], "structure": {"cell": {"a": 7.032, "b": 17.912, "c": 6.869}, "sites": [["Mn", "4a", 0, 0, 0], ["H", "8d", 0.0907, 0.0644, 0.3641], ["H", "8d", 0.1085, 0.5282, 0.6486], ["H", "8d", 0.2119, 0.6763, 0.8414], ["C", "8d", 0.2125, 0.1034, 0.7088], ["C", "8d", 0.2364, 0.7109, 0.9682], ["C", "8d", 0.2315, 0.1817, 0.6521], ["O", "8d", 0.0179, 0.5584, 0.7236], ["O", "8d", 0.1694, 0.0881, 0.8818], ["O", "8d", 0.2625, 0.5536, 0.0762], ["S", "4c", 0.2033, 0.25, 0.8243]], "relaxed_in": "r²SCAN+rVV10", "before_relaxation": {"source": "a measured one from the Crystallography Open Database", "space_group": "Pnma", "cell": {"a": 7.349, "b": 18.165, "c": 6.721}, "sites": [["Mn", "4a", 0, 0, 0], ["H", "8d", 0.0746, 0.0659, 0.3627], ["H", "8d", 0.0846, 0.5495, 0.6417], ["H", "8d", 0.1986, 0.6811, 0.8602], ["C", "8d", 0.2226, 0.104, 0.7199], ["C", "8d", 0.2261, 0.7113, 0.9786], ["C", "8d", 0.2418, 0.1827, 0.6646], ["O", "8d", 0.0132, 0.5588, 0.7154], ["O", "8d", 0.1738, 0.0888, 0.8939], ["O", "8d", 0.2482, 0.5562, 0.0851], ["S", "4c", 0.2113, 0.25, 0.84]]}}, "values": {"formation_energy_eV_per_atom": -0.793, "energy_above_hull_meV_per_atom": 133, "cohesive_energy_eV_per_atom": 4.99, "band_gap_eV": 1.57, "gap_is_direct": true, "least_direct_gap_eV": 1.57, "density_g_per_cm3": 2.0, "volume_Å3_per_atom": 10.81, "magnetic_order": "antiferromagnetic", "kind_of_order_is_decided_in_this_method": true, "net_moment_μB_per_formula_unit": 0.0, "covalent_groups_of_non_metals_per_formula_unit": {"H2O": 2, "C6H2O4S": 1}, "dimensions_of_bonding": 3, "is_polar": false, "nearest_neighbours_Å": {"H–O": 0.98, "H–C": 1.08, "C–O": 1.26, "C–C": 1.39, "C–S": 1.71, "Mn–O": 2.14}, "neighbours": {"Mn": "6 O (2 at 2.14, 2 at 2.15 and 2 at 2.17 Å) [MnO₆ octahedron, angles 87 to 93°]", "H1 and H2": "1 O at 0.98 Å, facing 1 O at 1.79 to 1.80 Å (O–H···O 157 to 159°)", "H3": "1 C at 1.08 Å", "C1": "2 O at 1.26 and 1.29 Å (123° apart) and 1 C at 1.46 Å", "C2": "1 H at 1.08 Å and 2 C at 1.39 and 1.40 Å (C–C–C 112°)", "C3": "2 C at 1.39 and 1.46 Å (128° apart) and 1 S at 1.71 Å", "O1": "2 H at 0.98 Å (104° apart) and 1 Mn at 2.17 Å", "O2 and O3": "1 C at 1.26 to 1.29 Å and 1 Mn at 2.14 to 2.15 Å (C–O–Mn 127 to 131°)", "S": "2 C at 1.71 Å (91° apart)"}, "lowest_mixture_of_other_formulas": [{"formula": "H2O", "space_group": "R-3", "share_of_atoms": 0.45, "formation_energy_eV_per_atom": -1.067, "structure_is_from": "the Materials Project"}, {"formula": "MnCO3", "space_group": "R-3c", "share_of_atoms": 0.25, "formation_energy_eV_per_atom": -1.782, "structure_is_from": "the Materials Project"}, {"formula": "C", "share_of_atoms": 0.25}, {"formula": "S", "share_of_atoms": 0.05}], "energy_above_that_mixture_meV_per_atom": 133}, "measured": ["The calculation began from the structure of COD 7051434 (Chen et al., New Journal of Chemistry, 1999, doi:10.1039/a901688k).", "Measured: volume 11.22 Å³/atom (293 K, diffraction)."], "notes_on_the_results": {"notes": ["DFT reaches this structure both by itself and after a learned potential has taken the relaxation's first steps. No distortion of lower symmetry was looked for, except any that an order of spins or orbitals brings, so the crystal may be unstable against one.", "The formation energy is relative to antiferromagnetic δ-Mn (lower in r²SCAN+rVV10 than its usual form), H₂ molecules, graphite, O₂ molecules and orthorhombic S₈.", "The band gap is direct, at Γ. The valence bands are as high at the zone-boundary point k = (0.5, 0.5, 0), to within 0.01 eV. Here k is in the reciprocal axes of the conventional cell."]}, "run_times": {"relaxation_and_ground_state": ["The learned potential PET-OMat, first guess at the structure, which DFT may not use (80 atoms): 24 s on 4 vCPUs (AMD EPYC).", "r²SCAN+rVV10 single point, 25 runs (spin-polarised): from 12 s (80 atoms, 12 k-points, light settings) to 52 s (160 atoms, 12 k-points, light settings) on 16 vCPUs (AMD EPYC), summing to 11 min.", "r²SCAN+rVV10 relaxation, 3 runs (80 atoms, spin-polarised): from 21 s (12 k-points, 2 steps) to 68 s (12 k-points, 11 steps) on 16 vCPUs (AMD EPYC), summing to 2.1 min.", "r²SCAN+rVV10 single point with band energies, 3 runs (80 atoms, 60 k-points, spin-polarised): from 54 s (bands at 9 k-points) to 84 s (bands at 41 k-points) on 16 vCPUs (AMD EPYC), summing to 3.4 min.", "Together these used 4.5 vCPU-hours."]}}